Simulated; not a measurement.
{"formula": "La3BiO7", "space_group": "Cmcm", "property": "elastic stiffness", "method": {"name": "r²SCAN, from the stresses under strains of about 1% with the atoms relaxed, at 0 K", "program": "dft", "known_error": "In our tests of r²SCAN on semiconductors and insulators without moments, the bulk modulus was typically 6% from the measured one (167 crystals), and the shear modulus 4%, mostly too high (57)."}, "notes": ["The constants are the independent ones, in Voigt's notation, with x along a and y in the plane of a and b.", "The first three moduli are a polycrystal's, as Hill's means of Reuss's and Voigt's bounds, and they give the sound speeds and the Debye temperature. The hydrostatic bulk modulus is a single crystal's, in the limit of zero pressure. The minimum conductivity is Cahill's estimate of what vibrations alone would carry in the same solid fully disordered, at high temperature, and isn't the crystal's.", "An elastically stable crystal can still have unstable vibrations.", "The values leave out spin–orbit coupling.", "The remaining notes are on the crystal's structure and ground state.", "The gap in r²SCAN is typically 20 to 30% too narrow, by our tests."], "structure": {"cell": {"a": 7.856, "b": 11.203, "c": 7.996}, "sites": [["La", "4a", 0, 0, 0], ["La", "8g", 0.2358, 0.2642, 0.25], ["Bi", "4b", 0, 0.5, 0], ["O", "4c", 0, 0.1349, 0.25], ["O", "4c", 0, 0.4314, 0.25], ["O", "4c", 0, 0.8718, 0.25], ["O", "16h", 0.198, 0.3763, 0.5275]], "relaxed_in": "r²SCAN", "starting_structure": "a calculated one from the Alexandria database"}, "values": {"bulk_modulus_GPa": 135, "shear_modulus_GPa": 64.6, "young_modulus_GPa": 167, "poisson_ratio": 0.29, "elastically_stable": true, "elastic_constants_GPa": {"C11": 198, "C12": 88.6, "C13": 89.0, "C22": 221, "C23": 107, "C33": 238, "C44": 75.8, "C55": 62.0, "C66": 62.5}, "density_g_per_cm3": 6.96, "hydrostatic_bulk_modulus_GPa": 135, "bulk_modulus_bounds_GPa": [135, 136], "shear_modulus_bounds_GPa": [64.3, 64.9], "universal_anisotropy_index": 0.06, "bulk_over_shear_modulus": 2.1, "young_moduli_along_x_y_z_GPa": [151, 159, 173], "linear_compressibilities_along_x_y_z_per_TPa": [3.12, 2.3, 2.0], "longitudinal_sound_speed_km_per_s": 5.64, "transverse_sound_speed_km_per_s": 3.05, "mean_sound_speed_km_per_s": 3.4, "debye_temperature_K": 402, "minimum_lattice_thermal_conductivity_W_per_m_K": 1.0}, "ground_state": {"method": "r²SCAN", "program": "dft", "energy_above_hull_meV_per_atom": 0, "magnetic_order": "none"}, "run_times": {"this_property": ["r²SCAN relaxation in a fixed cell for the elastic constants, 7 runs (22 atoms, 60 k-points): from 34 s to 4.7 min (both of those: 5 steps) on 4 vCPUs, summing to 11 min."]}}